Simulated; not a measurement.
{"formula": "CuCo(PO4)2", "space_group": "P2_1/m", "property": "band gap", "method": {"name": "HSE06, without phonons or spin–orbit coupling", "program": "dft", "known_error": "In our tests on 44 magnetic insulators of 3d metals, HSE06 missed the measured gap, mostly an edge of absorption, by 0.7 eV on average, and was usually too wide."}, "notes": ["Whether the gap is direct is judged in the zone of the magnetic cell, which is twice as large as the crystal's primitive cell and folds its bands.", "HSE06 can hold up moments and open a false gap in a compound that is really a metal, as many with one d electron or a mixed valence are.", "The remaining notes are on the crystal's structure and ground state.", "r²SCAN binds monovalent Cu in oxides too weakly against divalent Cu and the metal, by about 0.1 eV for each Cu atom in our test against measurement. So it makes Cu₂O unstable against CuO and Cu, though the real one is stable.", "r²SCAN+U can choose the wrong magnetic order, or give one to a crystal that really has none."], "values": {"band_gap_eV": 1.37, "gap_type": "direct", "least_direct_gap_eV": 1.37, "sizes_of_the_largest_moments_within_atomic_spheres_μB": {"Co": 3.08, "O": 0.13}}, "structure": {"cell": {"a": 4.891, "b": 5.855, "c": 10.018, "beta": 95.84}, "sites": [["Cu", "2e", 0.1442, 0.25, 0.1925], ["Co", "2e", 0.4416, 0.25, 0.7055], ["P", "2e", 0.6059, 0.25, 0.4005], ["P", "2e", 0.9538, 0.25, 0.8917], ["O", "2e", 0.2533, 0.25, 0.8732], ["O", "2e", 0.2889, 0.25, 0.3652], ["O", "2e", 0.6562, 0.25, 0.552], ["O", "2e", 0.9056, 0.25, 0.041], ["O", "4f", 0.2233, 0.5554, 0.1816], ["O", "4f", 0.2716, 0.5369, 0.6623]], "relaxed_in": "r²SCAN+U (U = 2.3 eV on Co)", "starting_structure": "a calculated one from the Alexandria database"}, "ground_state": {"method": "r²SCAN+U", "program": "dft", "energy_above_hull_meV_per_atom": 77, "band_gap_eV": 0.38, "magnetic_order": "antiferromagnetic", "kind_of_order_is_decided_in_this_method": false}, "run_times": {"this_property": ["HSE06 single point with band energies (48 atoms, 16 k-points, bands at 6 k-points, spin-polarised): 2.6 min on 32 vCPUs (AMD EPYC)."]}}